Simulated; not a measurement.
{"formula": "HfNb2Au6", "space_group": "R-3m", "property": "optical response and colour of a metal", "method": {"name": "r²SCAN", "program": "dft", "known_error": "In our tests on 21 metals, its reflectance near 633 nm missed the measured one by 4 percentage points in the median, but by 19 to 28 in copper, TiN and AuAl₂, and in an earlier test by 38 in VN."}, "notes": ["The spectrum is that of independent particles, without local fields or spin–orbit coupling. The free electrons' damping isn't calculated, but taken as 0.1 eV. The transitions between bands are smeared by 0.1 eV, and their lifetimes, which would smooth peaks and dips, are left out.", "A reflectance is a flat surface's at normal incidence, and the colour is that of its mirror reflection in daylight. They and ε are means over polarisations. The film is free-standing and has that mean ε, and the sunlight is AM1.5G. The sphere is far smaller than the wavelength, and a value for a range is a mean over photon energy.", "r²SCAN puts the filled d bands of Au too high, so any transitions from them begin too low, in a true metal by some tenths of an eV.", "The lowest plasmon is taken as the first energy at which ε₁ rises through zero with an ε₂ under 2, or under 5 if that zero is sharp. The strongest peak of energy loss can lie far higher. Over 8 eV ε₁ often grazes zero, so the plasmon can be many eV wide, and another zero could have counted. Its energy hasn't been tested against measurement."], "values": {"unscreened_plasma_energy_of_free_electrons_eV": 3.1, "least_unscreened_plasma_energy_over_polarisations_eV": 2.87, "polarisation_of_plasmon_and_onset": "along c", "lowest_plasmon_eV": 12.33, "interband_onset_eV": null, "reflectance_percent": {"450 nm": 54, "550 nm": 61, "633 nm": 62, "650 nm": 62}, "permittivity_at_633_nm": {"ε1": -6.1, "ε2": 34}, "interband_ε2": {"0.5 eV": 18, "0.75 eV": 29, "1 eV": 32, "1.25 eV": 46, "1.5 eV": 56, "2 eV": 32, "3 eV": 14, "5 eV": 11}, "plasmonic_quality_−ε1/ε2_at_633_nm": 0.18, "colour_CIELAB": {"L*": 82, "a*": -2, "b*": 5, "C*": 6}, "sunlight_absorbed_by_an_opaque_piece_percent": 40, "daylight_through_a_10_nm_film_percent": 15, "width_of_hyperbolic_range_eV": 0.0, "absorption_of_a_small_sphere_in_water_um2_per_um3": {"400 to 700 nm": 12, "700 to 1350 nm": 2.9}, "mean_interband_ε2_from_800_to_2500_nm": 37}, "structure": {"cell": {"a": 8.094, "c": 8.36}, "sites": [["Hf", "3a", 0, 0, 0], ["Nb", "6c", 0, 0, 0.3497], ["Au", "18g", 0.334, 0, 0.5]], "relaxed_in": "r²SCAN", "starting_structure": "a calculated one from the Alexandria database"}, "ground_state": {"method": "r²SCAN", "program": "dft", "energy_above_hull_meV_per_atom": 27, "magnetic_order": "none"}, "notes_on_the_results": {"notes": ["The free electrons' plasma energy is 3.10 eV (2.9 across c and 3.5 along c). The plasmon is given for light polarised along c, where the crystal conducts best. That polarisation's ε₁ first rises through zero at 0.43 eV, but with an ε₂ of 22 that is too damped to count as a plasmon. The lowest zero that is sharp, or has little loss, is the plasmon at 12.33 eV.", "Up to 8 eV, the mean ε₂ of the transitions between bands has a local peak of 56 at 1.5 eV. For light polarised along c, the ε₂ of the transitions between bands is already over 1 at 0.3 eV, the lowest energy that is looked at, so no onset is given. A clear window, in which it stays under 1 just above the plasmon, is looked for only where the plasmon lies under 5 eV.", "At 633 nm, by axis, ε is 3.8 + 25i across c and −26 + 51i along c. Depending on the polarisation, it reflects 55% across c and 76% along c, a contrast of 21 points.", "The absorption of a small sphere of it in water has no strong, clear peak between 0.5 and 5 eV, but rises to 48 μm² per μm³ by 5 eV. The sphere's plasmon needs ε₁ near −3.5 and a small ε₂.", "From 2.73 eV to 4.10 eV, ε₁ is negative for one polarisation and positive for another, and that is the widest of several such stretches. But to count as hyperbolic it has to be larger in size than ε₂ in both, and no such range is 0.05 eV wide. Within that stretch it comes nearest at 3.56 eV, where ε is 4.4 + 12i across c and −8.2 + 10i along c."]}, "run_times": {"this_property": ["r²SCAN single point with independent-particle optics (9 atoms, 432 k-points, 146 bands, k·p interpolation between the k-points): 2.0 min on 4 vCPUs (AMD EPYC)."]}}